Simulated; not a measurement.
{"formula": "C7H6BrNO", "space_group": "P2_12_12_1", "property": "orbital make-up of the electronic states", "method": {"name": "r²SCAN+rVV10, with Löwdin's projections of the states", "program": "our DFT code", "known_error": "In our tests on 61 crystals, our DFT code and VASP agreed within 0.05 eV on a centre and 1 point on a share nine times in ten, but another choice of orbitals often changes a share by 10 to 60% of itself, and typically moves a centre by 0.1 eV, or by 0.3 for an early metal's d and 0.7 for a metal's p."}, "notes": ["Our DFT code projects the states on free atoms' orbitals, made orthogonal by Löwdin's method, and our own script averages over energy, so counts and shares are approximate.", "A shell's centre is the mean energy of the middle 80% of its filled states, over all its element's atoms, and its marks are the means around their 10% and 90% points. Its count includes its share of the bonds, so a formally empty shell has one too.", "Energies are from the valence-band top, and states are counted down to −12 eV. A shell may have gaps between its marks, so its centre is a mean and needn't be a level. Weight in a distant band can pull a mark far out, and the centre too.", "The shares of the highest filled and the lowest empty state are means over any states that are degenerate with them. Those within 0.3 eV can differ, since a flatter band nearby can outweigh that state.", "The rest of the states lies in shells that aren't named, such as most elements' outer s, or in no orbital, as between the atoms.", "These states are calculated without spin–orbit coupling, which would split Br 4p.", "The remaining notes are on the crystal's structure and ground state.", "In a crystal of molecules, the gap in r²SCAN+rVV10 was typically 35 to 45% narrower than by G₀W₀ in our tests."], "caution": "Some of these results are doubtful; see the notes after them.", "values": {"filled_shells": {"C 2p": {"electrons_per_atom": 2.8, "centre_eV": -4.92, "lower_mark_eV": -9.7, "upper_mark_eV": -1.1}, "H 1s": {"electrons_per_atom": 0.6, "centre_eV": -6.18, "lower_mark_eV": -10.2, "upper_mark_eV": -3.3}, "O 2p": {"electrons_per_atom": 4.5, "centre_eV": -4.47, "lower_mark_eV": -9.1, "upper_mark_eV": -0.7}, "N 2p": {"electrons_per_atom": 3.2, "centre_eV": -4.5, "lower_mark_eV": -8.7, "upper_mark_eV": -0.6}, "Br 4p": {"electrons_per_atom": 5.0, "centre_eV": -2.64, "lower_mark_eV": -5.8, "upper_mark_eV": -1.2}}, "shares_within_0.3_eV_of_the_valence_band_top_percent": {"C 2p": 52, "O 2p": 19, "N 2p": 14, "Br 4p": 13, "the rest": 1}, "shares_within_0.3_eV_of_the_conduction_band_bottom_percent": {"C 2p": 67, "N 2p": 21, "O 2p": 5, "Br 4p": 2, "the rest": 4}, "shares_of_the_highest_filled_state_percent": {"C 2p": 55, "O 2p": 18, "N 2p": 14, "Br 4p": 13, "the rest": 1}, "shares_of_the_lowest_empty_state_percent": {"C 2p": 74, "N 2p": 17, "O 2p": 4, "Br 4p": 2, "the rest": 4}}, "structure": {"cell": {"a": 4.593, "b": 6.57, "c": 22.486}, "sites": [["C", "4a", 0.0061, 0.2404, 0.345], ["C", "4a", 0.0283, 0.4954, 0.4228], ["C", "4a", 0.0542, 0.9934, 0.8952], ["C", "4a", 0.0955, 0.0649, 0.3164], ["C", "4a", 0.1369, 0.3053, 0.3982], ["C", "4a", 0.1429, 0.8157, 0.9232], ["C", "4a", 0.1834, 0.0492, 0.842], ["H", "4a", -0.0055, 0.0179, 0.2751], ["H", "4a", 0.0263, 0.3224, 0.0081], ["H", "4a", 0.1183, 0.5842, 0.5856], ["H", "4a", 0.0396, 0.7714, 0.9643], ["H", "4a", 0.1689, 0.8299, 0.1742], ["H", "4a", 0.1766, 0.0506, 0.0952], ["O", "4a", 0.1033, 0.4455, 0.9865], ["N", "4a", 0.1367, 0.616, 0.4619], ["Br", "4a", 0.0488, 0.285, 0.8014]], "relaxed_in": "r²SCAN+rVV10", "starting_structure": "a measured one from the Crystallography Open Database"}, "ground_state": {"method": "r²SCAN+rVV10", "program": "our DFT code", "energy_above_hull_meV_per_atom": 398, "magnetic_order": "none"}, "notes_on_the_results": {"notes": ["What a shell has below the lowest energy that is counted, as in the 2s bands of N, O and F, is left out, so its count can be short. That limit may run through a band here, so the marks and centres of H 1s may depend on it.", "The remaining notes are on the crystal's structure and ground state.", "Its volume ends 5% smaller than in the measured structure from which it began. The calculation leaves out thermal and zero-point expansion."]}, "run_times": {"this_property": ["Our DFT code, r²SCAN+rVV10 single point with density of states (64 atoms, 72 k-points, 324-point k-mesh for the density of states): 99 s on 16 vCPUs (AMD EPYC)."]}}